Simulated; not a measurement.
{"formula": "CeRhIn", "space_group": "P-62m", "property": "electric field gradients and quadrupole couplings", "method": {"name": "r²SCAN", "program": "dft", "known_error": "In our tests on 74 crystals, none a known magnet or with a U, 83 quadrupole couplings lay typically 10% from the measured ones, but small ones can be far off, and in four salts with nearly degenerate d orbitals Fe's Mössbauer splittings were mostly 1.6 to 3 times too large."}, "notes": ["The gradients are for atoms at rest. Vzz is the tensor's principal value of largest size. A coupling is the size of eQVzz/h, for the isotope's tabulated quadrupole moment Q (Stone, IAEA, INDC(NDS)-0833, 2021). A site's number counts its element's sites in the structure's order.", "Spin–orbit coupling is left out, which can move the gradients at and beside Ce and In. In our tests it moved some heavy elements' by next to nothing, and Bi's in Bi₂Se₃ by over half.", "The gradients are those of the magnetic state, whose order, uneven filling of the orbitals or slight distortion can give a site a gradient or an asymmetry that the structure's symmetry forbids. Where it makes a site's atoms differ, the largest is given. An NQR line leaves out the hyperfine field of that order, which would split it.", "The remaining notes are on the crystal's structure and ground state.", "A real form can lie above another if it is made at high pressure or temperature. DFT can also misrank two forms, as r²SCAN puts rutile above anatase, and hcp Co above bcc.", "r²SCAN leaves the 4f electron of trivalent Ce at the Fermi level, which can make an insulator a metal. A partly filled 4f shell has several states in r²SCAN, and a calculation can end in one that is up to 0.1 eV per atom above the lowest.", "r²SCAN can give a metal moments that are too large, or that the real one lacks, and can choose the wrong order."], "caution": "Some of these results are doubtful; see the notes after them.", "values": {"sites": {"Ce": {"Vzz_1e21_V_per_m2": null}, "Rh1": {"Vzz_1e21_V_per_m2": 4.49, "asymmetry": 0.0}, "Rh2": {"Vzz_1e21_V_per_m2": 13.2, "asymmetry": 0.0}, "In": {"Vzz_1e21_V_per_m2": 3.12, "asymmetry": 0.03, "Vzz_axis": "at right angles to c", "isotope": "115In", "quadrupole_coupling_size_MHz": 58.3, "highest_NQR_line_MHz": 9.72}}}, "structure": {"cell": {"a": 7.59, "c": 4.025}, "sites": [["Ce", "3f", 0.4135, 0, 0], ["Rh", "1a", 0, 0, 0], ["Rh", "2d", "1/3", "2/3", 0.5], ["In", "3g", 0.7523, 0, 0.5]], "relaxed_in": "r²SCAN", "starting_structure": "a calculated one from the Materials Project"}, "ground_state": {"method": "r²SCAN", "program": "dft", "energy_above_hull_meV_per_atom": 34, "magnetic_order": "ferromagnetic", "kind_of_order_is_decided_in_this_method": false}, "notes_on_the_results": {"notes": ["In 10²¹ V/m², Vzz comes out as +5.64 (asymmetry 0.38) at Ce. That isn't given as a value, since the f shell may be partly filled, and this calculation can't be relied on for which of its orbitals are filled.", "Among the atoms of In, Vzz lies along 3 different directions.", "By Löwdin's projections, In's p orbital along the axis of Vzz holds 0.70 electrons, and the two across it 0.71 each on average. These counts move charge from anions to cations, so they compare only between sites with like neighbours, and to about 0.03 electron. In our tests an imbalance of under 0.2 electron followed the gradient poorly.", "At Rh1 and Rh2, a coarser mesh of k-points may change the gradient by up to a quarter, or by 0.04 × 10²¹ V/m² where it is small.", "The remaining notes are on the crystal's structure and ground state.", "The crystal lies 34 meV per atom above another structure of this formula, one built by analogy with a form of LuRhIn, in space group Pnma.", "The magnetic order is undecided, since the lowest states are too close to rank with confidence."]}, "run_times": {"this_property": ["r²SCAN single point with electric field gradients, 2 runs (9 atoms, spin-polarised): 3.5 min (1,296 k-points) and 5.1 min (2,420 k-points) on 16 vCPUs (AMD EPYC).", "r²SCAN single point (9 atoms, 576 k-points, spin-polarised): 5.1 min on 4 vCPUs (AMD EPYC).", "Together these used 2.6 vCPU-hours."]}}